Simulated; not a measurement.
{"formula": "Na2ThGeS4", "space_group": "P2/m", "property": "effective masses", "method": {"name": "r²SCAN without spin–orbit coupling or phonons, as the bare bands' conductivity masses, averaged over each edge's carriers at 300 K", "program": "The DFT code and BoltzTraP2 26.3.1", "known_error": "We have no test on the bands of thorium, whose masses depend strongly on the functional."}, "notes": ["A carrier's mass is the harmonic mean over directions.", "The distance to the next band is the least at one k-point, among the states within 0.1 eV of the edge.", "In reality an actinide's 5f bands are much changed by spin–orbit coupling and by correlation, which are left out, so the figures for any edge that is made of them are only a rough guide.", "Coordinates of k are in the reciprocal axes of the conventional cell.", "The remaining notes are on the crystal's structure and ground state.", "The gap in r²SCAN is typically 20 to 30% too narrow, by our tests."], "structure": {"cell": {"a": 6.968, "b": 4.078, "c": 6.951, "beta": 109.14}, "sites": [["Na", "1a", 0, 0, 0], ["Na", "1e", 0.5, 0.5, 0], ["Th", "1f", 0, 0.5, 0.5], ["Ge", "1g", 0.5, 0, 0.5], ["S", "2m", 0.2456, 0, 0.7314], ["S", "2n", 0.2574, 0.5, 0.2737]], "relaxed_in": "r²SCAN", "starting_structure": "a calculated one from the Alexandria database"}, "values": {"electron_mass_mₑ": 1.1, "electron_masses_by_direction_mₑ": {"at 3° from [101]": 0.71, "along b": 0.85, "at 3° from [10−1]": 6.2}, "electron_density_of_states_mass_mₑ": 1.4, "effective_density_of_conduction_states_at_300_K_per_cm3": 4.3e+19, "conduction_bottom_at": "Γ", "distance_to_the_next_conduction_band_eV": 0.25, "hole_mass_mₑ": 0.67, "hole_masses_by_direction_mₑ": {"at 5° from a": 0.29, "along b": 1.9, "at 5° from the normal to the ab plane": 2.1}, "hole_density_of_states_mass_mₑ": 1.1, "effective_density_of_valence_states_at_300_K_per_cm3": 2.9e+19, "valence_top_at": "zone-boundary point k = (0, 0.5, 0)", "distance_to_the_next_valence_band_eV": 1.01}, "ground_state": {"method": "r²SCAN", "program": "dft", "energy_above_hull_meV_per_atom": 94, "magnetic_order": "none"}, "run_times": {"this_property": ["r²SCAN single point with band energies (8 atoms, 54 k-points, bands at 78 k-points): 23 s on 4 vCPUs (Intel Xeon).", "r²SCAN single point with band energies, 4 runs (8 atoms, 54 k-points): from 7 s to 11 s (both of those: bands at 320 k-points) on 16 vCPUs (Intel Xeon), summing to 36 s.", "BoltzTraP2, band interpolation and Boltzmann transport (8 atoms, 3 bands, 599 irreducible k-points): 5 s on 4 vCPUs (AMD EPYC).", "Together these used 11 vCPU-minutes."]}}